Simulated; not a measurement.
{"formula": "Y3Al5O12", "space_group": "Ia-3d", "property": "the optical frequencies, with the atoms that move in each", "method": {"name": "lattice dynamics at Γ, starting from the crystal as relaxed in LAK", "program": "VASP 6.6.1", "run_in": "LAK", "as_run": ["VASP calculated the vibrations at Γ from displacements in LAK, for the relaxed crystal."], "in_general": "The harmonic frequencies at the zone centre of the primitive cell are calculated in the ground state's own method and magnetic order, for a metal or an insulator. They leave out the longitudinal shift, anharmonicity and the rest of the zone, so they can't show that a crystal is stable. Against 15 or more crystals' measurements, r²SCAN's and HSE06's highest frequency was typically 2 or 3% off, more if soft. Our DFT code gives the force constants, or VASP the forces on displaced atoms, from which our own scripts take them. The scripts impose the crystal's symmetry and the acoustic sum rule, and find the modes."}, "notes": ["VASP calculated the vibrations at Γ from displacements in LAK, for the relaxed crystal."], "values": {"lowest_optical_vibration_at_Γ_in_cm⁻¹": 121, "highest_vibration_at_Γ_without_the_longitudinal_shift_in_cm⁻¹": 866}, "structure": {"cell": {"a": 12.079}, "sites": [["Y", "24c", 0.125, 0, 0.25], ["Al", "16a", 0, 0, 0], ["Al", "24d", 0.375, 0, 0.25], ["O", "96h", 0.031, 0.0496, 0.6489]], "relaxed_in": "LAK", "starting_structure": "a measured one from the Crystallography Open Database"}, "notes_on_the_results": {"notes": ["Optical vibrations at Γ in cm⁻¹, each with the element that has the largest share of its kinetic energy: 121 (×3, 84% Y), 132 (×3, 90% Y), 141 (×3, 93% Y), 141 (×3, 94% Y), 147 (×3, 92% Y), 161 (×3, 67% Y), 161 (×2, 68% Y), 168 (51% Y), 176 (77% Y), 179 (×3, 38% Al), 187 (×3, 72% Y), 216 (×3, 74% Y), 216 (×2, 64% Y), 218 (×3, 38% Al), 219 (×3, 44% Y), 226 (×3, 45% Al), 241 (×3, 50% O), 259 (×2, 40% Al), 260 (×3, 48% Y), 261 (61% O), 262 (×3, 63% O), 285 (×3, 65% Al), 286 (×3, 55% O), 290 (×3, 64% O), 296 (×3, 79% O), 302 (×3, 89% O), 311 (×3, 70% O), 313 (×2, 100% O), 318 (55% O), 329 (×3, 48% Al), 332 (86% O), 334 (×3, 54% O), 336 (×2, 75% O), 337 (×2, 56% Al), 353 (×3, 66% O), 366 (100% O), 368 (×2, 89% O), 369 (×3, 86% O), 371 (×3, 55% O), 375 (×3, 63% O), 378 (×3, 77% O), 390 (×3, 78% O), 391 (×3, 93% O), 394 (85% O), 398 (×3, 59% O), 400 (×2, 82% O), 402 (51% Al), 406 (×3, 92% O), 417 (×3, 78% O), 429 (64% O), 432 (×2, 59% O), 433 (×3, 56% O), 436 (×3, 60% O), 441 (×3, 70% O), 445 (63% O), 446 (×2, 57% O), 452 (×3, 72% Al), 453 (×3, 91% O), 468 (81% Al), 468 (×3, 65% Al), 472 (×3, 74% O), 476 (×3, 93% O), 513 (×3, 52% Al), 515 (×3, 89% O), 520 (68% O), 523 (×2, 90% O), 528 (×2, 83% O), 537 (×2, 81% O), 539 (×3, 93% O), 548 (×3, 96% O), 561 (100% O), 567 (×3, 66% O), 574 (×3, 76% O), 581 (×3, 72% O), 601 (×3, 82% O), 616 (×2, 77% O), 645 (74% O), 681 (×3, 65% O), 694 (×3, 65% O), 695 (×3, 65% O), 700 (×3, 73% O), 713 (×2, 100% O), 721 (×3, 59% O), 725 (×3, 65% O), 728 (×3, 91% O), 752 (×3, 69% O), 753 (×2, 65% O), 757 (×2, 54% O), 757 (×2, 78% O), 759 (99% O), 784 (×3, 82% O), 784 (100% O), 788 (×3, 66% O), 793 (×3, 79% O), 845 (69% O), 859 (×3, 67% O), 866 (59% O). In a polar crystal these are the transverse frequencies.", "Each element's frequency in cm⁻¹, if one of its atoms moved in every primitive cell, all in step, with the other atoms held, as a root mean square over sites and directions: Y 217, Al 492 and O 519. The root mean square of all the frequencies at Γ, with the three acoustic ones as zero, is 479 cm⁻¹."]}, "run_times": {"this_calculation": ["VASP, LAK forces in one displaced cell for Γ phonons, 16 runs (80 atoms, 3×3×3 k-mesh): 24 to 51 min each on 16 vCPUs, summing to 11 h."]}}